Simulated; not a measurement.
{"formula": "CuCoGaO4", "space_group": "Imma", "property": "electronic permittivity and Born charges", "method": {"name": "HSE06 perturbation theory, with the ions held, on the structure from r²SCAN+U (U = 2.3 eV on Co), in its magnetic order", "program": "dft", "known_error": "In our tests of HSE06 on 15 magnetic insulators, beside four in which it gave no value or didn't finish, the electronic permittivity was typically 6% from the measured one, and no crystal's mean error was much over 10%, except in two compounds of Eu, whose values were 20 and 51% too high."}, "notes": ["The indices and the reflectance, at normal incidence, hold well below the gap and above the vibrations, and the polarisability is by Clausius and Mossotti's relation. A single permittivity is a mean over directions, and the single index and the reflectance follow from the mean electronic permittivity. The principal indices are listed lowest first, and the birefringence is their spread.", "Tensors have x along a and y in the plane of a and b, and a Born tensor is that of the atom at its site's listed position, with a row for each direction of the field. An element's sites are numbered in the structure's order.", "The structure's stability wasn't tested in HSE06.", "The remaining notes are on the crystal's structure and ground state.", "r²SCAN binds monovalent Cu in oxides too weakly against divalent Cu and the metal, by about 0.1 eV for each Cu atom in our test against measurement. So it makes Cu₂O unstable against CuO and Cu, though the real one is stable.", "r²SCAN+U can choose the wrong magnetic order, or give one to a crystal that really has none."], "caution": "Some of these results are doubtful; see the notes after them.", "values": {"electronic_permittivity": 6.94, "refractive_index": 2.63, "principal_refractive_indices": [2.49, 2.682, 2.726], "birefringence": 0.236, "reflectance_below_the_gap": 0.202, "electronic_polarisability_Å3_per_formula_unit": 11.4, "electronic_permittivity_tensor": [[7.19, 0, 0], [0, 6.2, 0], [0, 0, 7.43]], "born_charges_e": [{"site": "Cu", "mean": 2.41, "tensor": [[3.58, 0, 0.51], [0, 1.51, 0], [0.14, 0, 2.14]]}, {"site": "Co", "mean": 2.44, "tensor": [[2.07, 0, 0], [0, 2.78, 0], [0, 0, 2.45]]}, {"site": "Ga", "mean": 3.2, "tensor": [[3.05, 0, 0], [0, 3.37, 1.47], [0, 2.06, 3.18]]}, {"site": "O1", "mean": -2.04, "tensor": [[-2.31, 0, 0], [0, -2.08, -0.04], [0, 0.24, -1.74]]}, {"site": "O2", "mean": -1.98, "tensor": [[-2.04, 0, 0.05], [0, -1.75, 0], [-0.09, 0, -2.15]]}]}, "structure": {"cell": {"a": 5.872, "b": 5.873, "c": 8.314}, "sites": [["Cu", "4c", 0.25, 0.25, 0.25], ["Co", "4e", 0, 0.25, 0.6246], ["Ga", "4a", 0, 0, 0], ["O", "8h", 0, 0.0199, 0.2381], ["O", "8i", 0.2257, 0.25, 0.0102]], "relaxed_in": "r²SCAN+U (U = 2.3 eV on Co)", "starting_structure": "a calculated one from the Alexandria database"}, "ground_state": {"method": "r²SCAN+U", "program": "dft", "energy_above_hull_meV_per_atom": 27, "magnetic_order": "antiferromagnetic"}, "notes_on_the_results": {"notes": ["Where the gap without exact exchange is narrow or closed, as it is here, HSE06's electronic permittivity can be far off.", "The remaining notes are on the crystal's structure and ground state.", "One compound that might be among its lowest competing phases, Cu₅Co₁₉O₃₂ (structure by analogy, space group R3m, with 56 atoms in its primitive cell), went uncalculated, so the energy above the hull may be too low.", "The crystal has moments on Cu, which has no U, and in our tests on such compounds the gap in r²SCAN+U was typically a third of HSE06's."]}, "run_times": {"this_property": ["HSE06 single point (28 atoms, 36 k-points, spin-polarised): 12 min on 16 vCPUs (Intel Xeon).", "HSE06 DFPT permittivity and Born charges with their ground state (28 atoms, 36 k-points, further k-points of its own for the field's response, spin-polarised): 32 min on 32 vCPUs (Intel Xeon).", "Together these used 20 vCPU-hours."]}}